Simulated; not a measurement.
{"material": "amorphous In₆₄Si₂₀Zn₁₆ oxide", "nominal_atomic_percent": {"In": 25.4, "O": 60.32, "Si": 7.94, "Zn": 6.35}, "how_its_cells_were_made": "The learned potential PET-MAD-S 1.6 cooled 6 melts of about 101 atoms (starting temperature 2900 to 3700 K) at 64 to 82 K/ps, with its pressure corrected to DFT's, to 45% of their starting temperature, and then to 300 K in a few ps. VASP, in r²SCAN+rVV10 without spin, then relaxed each glass's atoms and volume at 0 K. Springs kept the hot anions from pairing. So fast a quench leaves more disorder than a real glass has, and the composition may really crystallise or unmix.", "cell": "Number 6 of 6. One cell's values scatter about the glass's.", "atoms_in_the_cell": {"In": 26, "O": 61, "Si": 8, "Zn": 6}, "structure": {"method": "A learned potential's quench, last relaxed in r²SCAN+rVV10 by our DFT code.", "cubic_cell_side_angstrom": 10.855, "positions_angstrom": {"In": [[0.58, 5.91, 5.02], [10.37, 0.53, 8.16], [7.14, 6.3, 8.64], [7.47, 0.22, 5.55], [2.51, 8.38, 3.9], [2.02, 3.19, 7.15], [4.26, 6.19, 6.45], [7.87, 7.54, 5.66], [3.69, 10.63, 1.55], [0.17, 3.05, 10.44], [9.92, 4.59, 7.65], [7.97, 3.08, 10.15], [4.93, 3.22, 8.68], [4.36, 7.46, 1.0], [1.49, 8.51, 10.38], [2.34, 8.62, 7.32], [2.53, 5.22, 9.65], [10.1, 8.37, 2.47], [6.87, 4.28, 5.28], [6.59, 1.77, 2.71], [10.0, 2.59, 5.13], [10.01, 7.92, 8.12], [1.86, 0.73, 5.1], [0.98, 5.56, 2.06], [3.26, 2.74, 1.21], [8.96, 3.78, 2.32]], "O": [[9.59, 2.74, 8.84], [8.59, 3.63, 6.3], [5.71, 2.77, 4.32], [0.65, 1.53, 6.66], [6.15, 6.31, 1.45], [10.43, 4.76, 3.39], [5.6, 9.25, 1.03], [4.1, 3.9, 10.44], [2.51, 10.03, 8.98], [3.64, 6.83, 2.84], [8.7, 6.85, 1.96], [2.34, 7.11, 5.69], [4.74, 5.27, 4.69], [6.55, 4.55, 9.53], [9.81, 6.5, 6.35], [2.89, 9.97, 5.85], [1.66, 4.17, 0.66], [10.47, 10.4, 1.87], [7.09, 3.17, 1.21], [10.33, 2.09, 1.37], [1.03, 1.26, 9.59], [1.16, 7.42, 8.56], [7.09, 10.79, 3.49], [1.92, 1.06, 1.85], [0.45, 1.62, 3.78], [8.38, 2.43, 3.78], [3.45, 4.75, 7.76], [6.06, 7.61, 9.91], [5.46, 0.79, 6.01], [3.52, 0.99, 10.63], [6.84, 7.58, 3.71], [6.5, 9.23, 5.89], [0.78, 7.28, 3.38], [3.25, 2.28, 5.46], [9.21, 6.1, 9.08], [0.95, 4.21, 8.78], [8.34, 0.83, 10.34], [4.29, 4.32, 2.21], [3.24, 1.82, 8.24], [4.38, 8.0, 7.42], [8.16, 8.88, 0.31], [2.22, 4.89, 3.72], [7.51, 5.08, 3.44], [0.49, 4.11, 6.06], [0.8, 9.86, 4.28], [3.07, 6.97, 10.41], [5.44, 3.32, 6.69], [9.34, 8.68, 4.52], [6.57, 6.02, 6.56], [8.21, 0.3, 7.72], [4.66, 1.45, 2.11], [0.19, 7.25, 0.75], [6.44, 1.85, 9.08], [4.19, 9.6, 3.51], [7.93, 8.11, 7.77], [10.81, 9.44, 6.77], [9.44, 4.38, 0.36], [6.43, 10.06, 9.41], [10.49, 9.61, 9.5], [2.62, 8.92, 1.28], [9.51, 0.32, 5.35]], "Si": [[6.66, 8.92, 10.64], [2.6, 0.77, 9.34], [7.26, 6.46, 2.63], [0.34, 1.03, 2.24], [3.76, 5.27, 3.4], [4.88, 2.25, 5.6], [7.35, 0.54, 9.09], [10.33, 9.77, 5.23]], "Zn": [[9.42, 6.33, 0.15], [6.04, 8.87, 7.8], [4.73, 9.9, 5.42], [5.68, 4.52, 0.72], [9.48, 10.31, 0.17], [6.12, 9.25, 3.07]]}}, "density": {"method": "The volume that VASP's r²SCAN+rVV10 gave after the learned potential's quench.", "known_error": "It was 4% from the measured density (root mean square) in 45 oxide glasses and dense films.", "g_per_cm3": 5.94}, "thermal_conductivity": {"method": "Calculated by the harmonic theory of Allen and Feldman, in r²SCAN+rVV10 without spin, by our plane-wave PAW DFT code. That relaxed the cell's atoms again at its volume, to 0.003 eV/Å, and found its force constants by perturbation theory, at 500 eV and Γ. They were interpolated to 4×4×4 wavevectors, with the long-ranged forces of the Born charges. A mode's diffusivity sums its couplings to the others by the heat flux, and we gave that sum's delta function a Gaussian's standard deviation of 1.1 meV, which is four spacings of the lower half of the modes. The modes have Bose–Einstein statistics, and the structure is frozen at every temperature. Anharmonicity, the long free paths of sound waves, any electrons' heat and a film's interfaces are left out.", "known_error": "It usually reads low, and it failed its check on films. For about 55 bulk oxide glasses at room temperature, it gave a median 0.8 of the measured value, and 0.65 to 1.1 for eight in ten. About a quarter of those were measured as diffusivities, which we multiplied by our own heat capacities. For 19 oxide and nitride films the median was 0.8 too, but that range was 0.5 to 1.6, and it predicted the changes between one laboratory's films no better than assuming none. In–Zn and In–Ga–Zn oxides read 0.45 to 0.75, and no oxide of Hf or Zr could be checked. Other temperatures are nearly unchecked, and the cold values can be much lower still, as Si₃N₄'s was at 100 K.", "at_300_k_w_per_m_k": 0.713, "along_x_y_and_z_at_300_k_w_per_m_k": [0.708, 0.694, 0.737], "by_temperature_w_per_m_k": {"100 K": 0.419, "150 K": 0.541, "200 K": 0.622, "250 K": 0.676, "300 K": 0.713, "400 K": 0.759, "500 K": 0.784, "600 K": 0.799}}, "dielectric_response": {"method": "Perturbation theory in r²SCAN+rVV10 by our DFT code, on a shifted 2×2×2 mesh, with the ions' part from the harmonic modes at Γ. One soft mode can dominate that part in a cell.", "known_error": "These weren't themselves checked against measurements. In 356 oxide cells both constants were a median 2% above those of a method in VASP, whose static constant erred by about 25% against measured oxides. That one was 1.6 to 1.8 times too high for five of nine films with much La or Zr, and only 0.4 to 0.6 of the four highest measured constants, those of Nb₂O₅, SrTa₂O₆, LaLuO₃ and a bismuth borate.", "electronic_dielectric_constant": 3.9, "static_dielectric_constant": 13.3, "mean_born_charges_e": {"In": 3.26, "O": -2.03, "Si": 3.26, "Zn": 2.15}}, "run_times": ["r²SCAN+rVV10 relaxation, perturbation theory with a field and Allen–Feldman sums in our DFT code (101 atoms): 554 s on 16 vCPUs (AMD EPYC)."]}